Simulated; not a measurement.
{"formula": "Co3Ni3Ir", "space_group": "P6_3/m", "property": "plasma frequency and Fermi velocity", "method": {"name": "r²SCAN", "program": "The DFT code and BoltzTraP2 26.3.1", "known_error": "In our tests on 28 metals, its plasma frequencies missed the measured ones by 13% in the median and were mostly too high, most of all in the magnets Fe and FeSn, at 1.7 and 2.6 times the measured."}, "notes": ["BoltzTraP2 interpolated the bands from 8160 irreducible k-points. The sums over the Fermi surface are at 300 K, without spin–orbit coupling. The plasma frequency is Drude's, unscreened. All electrons are taken to have one mean free path λ, which isn't calculated. Correlations that make electrons heavier are left out.", "These are the figures of the magnetic order that is given, and can change much with that order.", "The remaining notes are on the crystal's structure and ground state.", "r²SCAN puts the magnetic metals Cr, Fe and Co too low in energy beside many of their compounds, so one that has been made can seem unstable, most of all where that element is among its competing phases.", "The magnetic orders were compared without spin–orbit coupling, which is strong on Ir, and can change which is lowest.", "r²SCAN can give a metal moments that are too large, or that the real one lacks, and can choose the wrong order."], "structure": {"cell": {"a": 6.677, "c": 4.098}, "sites": [["Co", "6h", 0.4717, 0.0938, 0.25], ["Ni", "6h", 0.0424, 0.812, 0.25], ["Ir", "2c", "1/3", "2/3", 0.25]], "relaxed_in": "r²SCAN", "starting_structure": "a calculated one from the Alexandria database"}, "values": {"plasma_frequency_eV": 3.71, "rms_fermi_velocity_1e5_m_per_s": 2.59, "resistivity_times_mean_free_path_1e-16_ohm_m2": 13.2, "lowest_plasma_frequency_eV": 3.45, "highest_plasma_frequency_eV": 4.18, "resistivity_times_mean_free_path_along_best_axis_1e-16_ohm_m2": 11.0, "resistivity_times_mean_free_path_along_worst_axis_1e-16_ohm_m2": 14.7, "spin_polarisation_of_current_percent": 58}, "ground_state": {"method": "r²SCAN", "program": "dft", "energy_above_hull_meV_per_atom": 30, "magnetic_order": "ferromagnetic"}, "notes_on_the_results": {"notes": ["The plasma frequency is 3.45 eV in the ab plane and 4.18 along c, with a root mean square of 3.71.", "The resistivity times λ is 14.7 × 10⁻¹⁶ Ω m² in the ab plane and 11.0 along c, with a harmonic mean of 13.2.", "The mean plasma frequency is 3.30 eV for the majority spin and 1.69 eV for the minority spin, which add in squares. In these sums the two spins have 0.13 and 0.75 states per eV and atom, with root-mean-square velocities of 5.95 and 1.28 × 10⁵ m/s. With one relaxation time, the current's spin polarisation is 58%, in favour of the majority spin."]}, "run_times": {"this_property": ["r²SCAN single point with band energies, 60 runs (14 atoms, 768 k-points, spin-polarised): from 21 s (bands at 160 k-points) to 2.7 min (bands at 272 k-points) on 16 vCPUs, summing to 49 min.", "BoltzTraP2, band interpolation and Boltzmann transport, 5 runs (14 atoms): from 19 s (20 bands, 54 irreducible k-points) to 2.4 min (23 bands, 2,829 irreducible k-points) on 4 vCPUs (AMD EPYC), summing to 4.6 min.", "BoltzTraP2, band interpolation and Boltzmann transport (14 atoms, 23 bands, 8,160 irreducible k-points): 4.5 min on 32 vCPUs (Intel Xeon).", "Together these used 16 vCPU-hours."]}}